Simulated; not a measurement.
{"formula": "Co2PdTa4S12", "space_group": "C2/m", "property": "relaxed structure and formation energy", "method": {"name": "r²SCAN+rVV10", "program": "dft", "known_error": "On layered crystals in our tests, it missed measured formation enthalpies by 0.08 eV per atom and volumes by 1.9% on average. Its competing phases and elements may have used any of our builds. Put on one zero, their energies agreed within 0.13 meV per atom in nine of ten, but about one magnetic run in fifty ended in another state."}, "notes": ["The values with spin–orbit coupling rest on a further run, with no atom moved. All the others leave it out.", "The hull is built from a list of measured and predicted phases of these elements, in the same method. Most of those were relaxed by a learned potential and then loosely by DFT, which in a few left the potential's cell as it was.", "In our tests the cohesive energies of 22 transition metals missed by 0.4 eV per atom on average, and a compound carries its elements' errors in proportion.", "A label such as Ta1 counts that element's sites, in the structure's order.", "Our list of phases has no other structure of this formula, so none was compared."], "caution": "Some of these results are doubtful; see the notes after them.", "structure": {"cell": {"a": 12.504, "b": 3.305, "c": 18.763, "beta": 112.09}, "sites": [["Co", "4i", 0.2442, 0, 0.2867], ["Pd", "2a", 0, 0, 0], ["Ta", "4i", 0.2493, 0, 0.5903], ["Ta", "4i", 0.366, 0, 0.8478], ["S", "4i", 0.0242, 0, 0.8828], ["S", "4i", 0.1324, 0, 0.4444], ["S", "4i", 0.1974, 0, 0.0782], ["S", "4i", 0.1723, 0, 0.7559], ["S", "4i", 0.3863, 0, 0.4042], ["S", "4i", 0.3855, 0, 0.72]], "relaxed_in": "r²SCAN+rVV10", "before_relaxation": {"source": "a calculated one from the Open Quantum Materials Database", "space_group": "C2/m", "cell": {"a": 13.123, "b": 3.312, "c": 18.638, "beta": 109.75}, "sites": [["Co", "4i", 0.2321, 0, 0.2834], ["Pd", "2a", 0, 0, 0], ["Ta", "4i", 0.2546, 0, 0.5918], ["Ta", "4i", 0.3755, 0, 0.8494], ["S", "4i", 0.0247, 0, 0.8807], ["S", "4i", 0.136, 0, 0.4499], ["S", "4i", 0.1854, 0, 0.0747], ["S", "4i", 0.192, 0, 0.764], ["S", "4i", 0.3719, 0, 0.3946], ["S", "4i", 0.3891, 0, 0.7183]]}}, "values": {"formation_energy_eV_per_atom": -0.987, "energy_above_hull_meV_per_atom": 0, "cohesive_energy_eV_per_atom": 5.44, "band_gap_eV": 0.0, "states_at_fermi_level_per_eV_per_atom": 0.03, "unenhanced_sommerfeld_coefficient_mJ_per_K2_per_mol_of_atoms": 0.07, "density_g_per_cm3": 6.16, "volume_Å3_per_atom": 18.91, "magnetic_order": "none", "formation_energy_with_spin_orbit_eV_per_atom": -0.983, "band_gap_with_spin_orbit_eV": 0.0, "states_at_fermi_level_with_spin_orbit_per_eV_per_atom": 0.03, "dimensions_of_bonding": 2, "is_polar": false, "nearest_neighbours_Å": {"Co–S": 2.25, "Pd–S": 2.33, "Ta–S": 2.39}, "neighbours": {"Co": "5 S (1 at 2.25, 2 at 2.26 and 2 at 2.29 Å) and 4 Ta (2 at 2.81 and 2 at 2.90 Å) [CoS₅ square pyramid]", "Pd": "4 S (2 at 2.33 and 2 at 2.35 Å) and 4 Ta at 3.18 Å [PdS₄ square, angles 84 to 96°]", "Ta1": "6 S at 2.39 to 2.57 Å and 2 Co at 2.81 Å [TaS₆ octahedron, angles 83 to 102°]", "Ta2": "6 S (1 at 2.39, 4 at 2.47 and 1 at 2.50 Å), 2 Co at 2.90 Å, 2 Pd at 3.18 Å and 2 Ta at 3.31 Å [TaS₆ trigonal prism]", "S1 and S3": "1 Pd at 2.33 to 2.35 Å and 2 Ta at 2.47 Å", "S2": "3 Ta (2 at 2.46 and 1 at 2.57 Å)", "S4": "2 Co at 2.26 Å and 1 Ta at 2.39 Å", "S5": "1 Co at 2.25 Å and 2 Ta at 2.40 Å", "S6": "2 Co at 2.29 Å and 2 Ta at 2.39 and 2.50 Å"}, "shortest_distances_of_other_pairs_Å": {"Co–Co": 3.31, "Pd–Pd": 3.31}, "lowest_mixture_of_other_formulas": [{"formula": "Ta2PdS6", "space_group": "C2/m", "share_of_atoms": 0.474, "formation_energy_eV_per_atom": -0.983, "structure_is_from": "the Materials Project"}, {"formula": "CoTa4S8", "space_group": "P6_3/mmc", "share_of_atoms": 0.342, "formation_energy_eV_per_atom": -1.199, "structure_is_by_analogy": true}, {"formula": "Co3S4", "space_group": "Fd-3m", "share_of_atoms": 0.184, "formation_energy_eV_per_atom": -0.559, "structure_is_from": "the Materials Project"}], "energy_above_that_mixture_meV_per_atom": -8}, "notes_on_the_results": {"notes": ["DFT reaches this structure both by itself and after a learned potential has taken the relaxation's first steps. No distortion of lower symmetry was looked for, except any that an order of spins or orbitals brings, so the crystal may be unstable against one.", "The states at the Fermi level are averaged over about 0.1 eV. Its bands overlap so little that this average may be what gives it most of them, so they and the Sommerfeld coefficient are only rough.", "Through its 5 S, Co shares edges with 2 Co and 4 Ta. Through its 4 S, Pd shares edges with 4 Ta. Through its 6 S, Ta1 shares edges with 2 Co and 4 Ta, and a corner with 1 Ta (Ta–S–Ta 133°). Through its 6 S, Ta2 shares edges with 2 Co, 2 Pd and 2 Ta, and a corner with 1 Ta (Ta–S–Ta 133°).", "The strongest bonds, judged by their lengths, form layers, and the shortest contact between those is S–S at 3.32 Å.", "The formation energy is relative to ferromagnetic fcc Co (lower in r²SCAN+rVV10 than its usual form), fcc Pd (ferromagnetic in r²SCAN+rVV10, unlike the real metal; the moments lower that metal by about 10 meV per Pd atom), bcc Ta and orthorhombic S₈.", "No lower state came from starting with parallel or opposed spins.", "Any gap is under 0.05 eV, as the valence and conduction bands touch or nearly do.", "With spin–orbit coupling any gap is at most 0.04 eV.", "Its bands, in r²SCAN+rVV10, touch or overlap only slightly, and that functional can close a real gap."]}, "run_times": {"relaxation_and_ground_state": ["The learned potential PET-OMat, first guess at the structure, which DFT may not use (19 atoms): 21 s on 4 vCPUs (AMD EPYC).", "r²SCAN+rVV10 single point, 17 runs: from 9 s (19 atoms, 108 k-points, light settings) to 53 s (38 atoms, 54 k-points, spin-polarised, light settings) on 16 vCPUs (AMD EPYC), summing to 7.4 min.", "r²SCAN+rVV10 relaxation, 5 runs (19 atoms): from 14 s (48 k-points, 6 steps) to 47 s (144 k-points, 10 steps) on 16 vCPUs (AMD EPYC), summing to 2.0 min.", "r²SCAN+rVV10 single point with band energies, 3 runs (19 atoms, 144 k-points): from 15 s (bands at 22 k-points) to 28 s (bands at 203 k-points) on 16 vCPUs (AMD EPYC), summing to 60 s.", "r²SCAN+rVV10 single point with density of states (19 atoms, 100 k-points, 800-point k-mesh for the density of states): 39 s on 16 vCPUs (AMD EPYC).", "r²SCAN+rVV10+SOC single point with density of states (19 atoms, 100 k-points, 800-point k-mesh for the density of states): 13 min on 16 vCPUs (AMD EPYC).", "r²SCAN+rVV10+SOC single point with band energies (19 atoms, 100 k-points, bands at 13 k-points): 37 s on 16 vCPUs (AMD EPYC).", "Together these used 6.5 vCPU-hours."]}}